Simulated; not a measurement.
{"formula": "Rb2Bi(ClO4)5", "space_group": "P-1", "property": "spin–orbit splittings at the band edges", "method": {"name": "r²SCAN with spin–orbit coupling", "program": "dft", "known_error": "In our tests on 11 semiconductors with no atom heavier than tellurium, r²SCAN's split-off energies were typically 5% under the measured ones (in Carrier and Wei, arXiv:cond-mat/0403409), while its gaps are usually too narrow, and its spin splittings have had only one test against measurement (Sakano et al., arXiv:1205.3005)."}, "notes": ["The bands, and so the gap, were made self-consistent with spin–orbit coupling, with no atom moved.", "The crystal has an inversion, which with time reversal keeps every level twofold, so no band's spins are split.", "Coordinates of k are in the reciprocal axes of the conventional cell.", "The remaining notes are on the crystal's structure and ground state.", "With spin–orbit coupling a gap in r²SCAN is usually too narrow, so it needn't be nearer the real one than the gap without."], "caution": "The crystal's structure or ground state is in some doubt; see the notes after the results.", "values": {"r²SCAN_gap_without_the_coupling_eV": 4.98, "r²SCAN_gap_with_the_coupling_eV": 3.8, "valence_top_at": "zone-boundary point k = (0.5, 0, −0.5)", "conduction_bottom_at": "near k = (0.25, −0.54, 0.25)", "valence_spin_splitting_meV": 0, "valence_spin_splitting_coefficient_α_eV_Å": 0, "conduction_spin_splitting_meV": 0, "conduction_spin_splitting_coefficient_α_eV_Å": 0}, "structure": {"cell": {"a": 8.044, "b": 10.397, "c": 11.652, "alpha": 94.92, "beta": 110.3, "gamma": 104.35}, "sites": [["Rb", "2i", 0.0674, 0.3861, 0.2912], ["Rb", "2i", 0.408, 0.0344, 0.2646], ["Bi", "2i", 0.244, 0.2808, 0.7812], ["Cl", "2i", 0.0502, 0.7067, 0.0834], ["Cl", "2i", 0.1304, 0.8015, 0.4545], ["Cl", "2i", 0.2079, 0.9668, 0.8701], ["Cl", "2i", 0.4058, 0.3043, 0.5649], ["Cl", "2i", 0.487, 0.3969, 0.1417], ["O", "2i", -0.0025, 0.1894, 0.8439], ["O", "2i", 0.0133, 0.1294, 0.5987], ["O", "2i", 0.0171, 0.9176, 0.7874], ["O", "2i", 0.0285, 0.2868, 0.0452], ["O", "2i", 0.0324, 0.4224, 0.8924], ["O", "2i", 0.0581, 0.6679, 0.3749], ["O", "2i", 0.152, 0.7914, 0.5801], ["O", "2i", 0.2297, 0.0179, 0.9934], ["O", "2i", 0.2476, 0.7424, 0.1294], ["O", "2i", 0.285, 0.3831, 0.5811], ["O", "2i", 0.3018, 0.877, 0.4496], ["O", "2i", 0.3036, 0.0825, 0.8204], ["O", "2i", 0.3029, 0.8678, 0.8665], ["O", "2i", 0.3118, 0.5605, 0.8185], ["O", "2i", 0.3246, 0.2237, 0.4422], ["O", "2i", 0.4059, 0.3186, 0.0153], ["O", "2i", 0.4142, 0.2138, 0.6577], ["O", "2i", 0.4129, 0.6096, 0.4102], ["O", "2i", 0.4307, 0.3157, 0.2224], ["O", "2i", 0.4279, 0.5183, 0.1433]], "relaxed_in": "r²SCAN", "starting_structure": "a calculated one from the Materials Project"}, "ground_state": {"method": "r²SCAN", "program": "dft", "energy_above_hull_meV_per_atom": 132, "magnetic_order": "none"}, "notes_on_the_results": {"notes": ["Without the coupling, neither edge is a threefold level that lies clear of the other bands, so no split-off energy is given.", "The remaining notes are on the crystal's structure and ground state.", "The ground state's band edges weren't searched for again with spin–orbit coupling, so its gap with that may be too wide.", "Without spin–orbit coupling, a wide gap in r²SCAN of an oxide of Bi is typically within about 10% of the measured edge of absorption."]}, "run_times": {"this_property": ["r²SCAN+SOC single point with band energies (56 atoms, 12 k-points, with a search for the band edges over many further k-points): 46 s on 16 vCPUs (AMD EPYC)."]}}